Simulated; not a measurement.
{"formula": "Ca2FeOsO6", "space_group": "P2_1/c", "property": "surface energy and band edges", "of": {"face": "(0 0 1)", "terminations": ["Ca2O2, with 2 O at 1.56 Å beneath it as cut", "2 O, with FeOs at 0.36 Å beneath it as cut"]}, "method": {"name": "r²SCAN+U (U = 2.5 eV on Fe) on a slab, with HSE06 for the band edges that are marked so", "program": "dft"}, "notes": ["The cut breaks 20.2 Ca–O (2.34 to 2.69 Å), 3.4 Fe–O (2.01 Å) and 3.4 Os–O (1.96 Å) bonds per nm², for the two new faces together.", "The slab's two sides differ, so its energy and stress are their means, and any pair of numbers is in the order of the terminations.", "With a U, the d or f electrons at a face may have several states, and no other was sought.", "The slab is bare and stoichiometric. A learned potential (PET-OMat) chose its cut and starting positions, from which r²SCAN+U relaxed it, with its middle held.", "The values leave out spin–orbit coupling.", "The remaining notes are on the crystal's structure and ground state.", "With spin–orbit coupling a gap in r²SCAN+U is usually too narrow, so it needn't be nearer the real one than the gap without.", "The magnetic orders were compared without spin–orbit coupling, which is strong on Os, and can change which is lowest.", "r²SCAN+U can choose the wrong magnetic order, or give one to a crystal that really has none."], "caution": "Some of these results are doubtful; see the notes after them.", "values": {"mean_surface_energy_J_per_m2": null, "ionisation_energy_eV": null, "electron_affinity_eV": null}, "structure": {"cell": {"a": 5.372, "b": 5.528, "c": 9.359, "beta": 125.01}, "sites": [["Ca", "4e", 0.2366, 0.0534, 0.7493], ["Fe", "2a", 0, 0, 0], ["Os", "2d", 0.5, 0, 0.5], ["O", "4e", 0.16, 0.2005, 0.4539], ["O", "4e", 0.2557, 0.7085, 0.4522], ["O", "4e", 0.3439, 0.0265, 0.2536]], "relaxed_in": "r²SCAN+U (U = 2.5 eV on Fe)", "starting_structure": "a calculated one from the Materials Project", "slab": {"atoms": 60, "thickness_A": 23.0, "surface_cell": {"a": 5.37, "b": 5.53, "gamma": 90.0}}}, "ground_state": {"method": "r²SCAN+U", "program": "dft", "energy_above_hull_meV_per_atom": 0, "magnetic_order": "ferrimagnetic"}, "notes_on_the_results": {"notes": ["The slab, or the cell that it's set against, may not have kept the crystal's state of spins and orbitals, since the slab has under a quarter of that cell's gap. So its figures are unreliable, and none is given as a value.", "The remaining notes are on the crystal's structure and ground state.", "The crystal has moments on Os, which has no U, and in our tests on such compounds the gap in r²SCAN+U was typically a third of HSE06's."], "on_the_method": {"known_error": "None applies, since it gives no value."}}, "run_times": {"this_property": ["The learned potential PET-OMat, first guess at the structure, which DFT may not use (20 atoms): 13 s on 4 vCPUs (AMD EPYC).", "The learned potential PET-OMat, screening and relaxations of candidate slabs, 3 runs (at most 96 atoms): from 97 s (1 face) to 5.0 min (14 faces) on 16 vCPUs, summing to 8.4 min.", "r²SCAN+U relaxation in a fixed cell (40 atoms, 9 k-points, spin-polarised, cell with vacuum, 7 steps): 7 s on one H100 GPU.", "r²SCAN+U single point, 4 runs (spin-polarised): from 71 s (20 atoms, 168 k-points) to 4.5 min (40 atoms, 24 k-points, cell with vacuum) on 4 vCPUs, summing to 8.4 min.", "r²SCAN+U relaxation in a fixed cell, 5 runs (spin-polarised, cell with vacuum): from 42 s (40 atoms, 9 k-points, 7 steps) to 5.2 min (60 atoms, 12 k-points, 8 steps) on 16 vCPUs, summing to 15 min.", "r²SCAN+U single point, 10 runs (spin-polarised): from 16 s (20 atoms, 4×4×4 k-mesh) to 4.8 min (60 atoms, 24 k-points, cell with vacuum) on 16 vCPUs, summing to 22 min.", "r²SCAN+U single point with band energies, 3 runs (60 atoms, spin-polarised, cell with vacuum): from 3.0 min (36 k-points, bands at 38 k-points) to 7.5 min (24 k-points, bands at 22 k-points) on 16 vCPUs, summing to 16 min.", "r²SCAN+U single point with band energies (20 atoms, 36 k-points, bands at 1 k-point, spin-polarised): 22 s on 4 vCPUs (Intel Xeon).", "HSE06 single point with band energies (20 atoms, 36 k-points, bands at 7 k-points, spin-polarised): 62 s on 16 vCPUs (Intel Xeon).", "HSE06 single point, 3 runs (40 atoms, 9 k-points, spin-polarised, cell with vacuum): 3.4 to 5.4 min each on 16 vCPUs, summing to 13 min.", "Together these used 21 vCPU-hours and 7 s of an H100.", "These runs were for 3 cuts of its faces together."]}}